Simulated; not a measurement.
{"formula": "ZnMnTi(PO4)3", "space_group": "Cc", "property": "electric field gradients and quadrupole couplings", "method": {"name": "r²SCAN+U (U = 1.7 eV on Mn and 1.4 eV on Ti)", "program": "dft", "known_error": "In our tests on 74 crystals, none a known magnet or with a U, 83 quadrupole couplings lay typically 10% from the measured ones, but small ones can be far off, and in four salts with nearly degenerate d orbitals Fe's Mössbauer splittings were mostly 1.6 to 3 times too large."}, "notes": ["The gradients are for atoms at rest. Vzz is the tensor's principal value of largest size. A coupling is the size of eQVzz/h, for the isotope's tabulated quadrupole moment Q (Stone, IAEA, INDC(NDS)-0833, 2021). A site's number counts its element's sites in the structure's order.", "The gradients are those of the magnetic state, whose order, uneven filling of the orbitals or slight distortion can give a site a gradient or an asymmetry that the structure's symmetry forbids. Where it makes a site's atoms differ, the largest is given. An NQR line leaves out the hyperfine field of that order, which would split it.", "The remaining notes are on the crystal's structure and ground state.", "In our tests on oxides, the gap in r²SCAN with a U missed measured ones by 0.5 eV on average, and was about as often too wide as too narrow.", "r²SCAN+U can choose the wrong magnetic order, or give one to a crystal that really has none.", "With a U, an order of the d orbitals can distort a crystal far more than it really does."], "caution": "Some of these results are doubtful; see the notes after them.", "values": {"sites": {"Zn": {"Vzz_1e21_V_per_m2": 3.01, "asymmetry": 0.99, "isotope": "67Zn", "quadrupole_coupling_size_MHz": 8.88, "highest_NQR_line_MHz": 2.36}, "Mn": {"Vzz_1e21_V_per_m2": -7.69, "asymmetry": 0.35, "Vzz_axis": "towards a neighbouring O", "isotope": "55Mn", "quadrupole_coupling_size_MHz": 61.3, "highest_NQR_line_MHz": 18.0}, "Ti": {"Vzz_1e21_V_per_m2": -1.2, "asymmetry": 0.53, "isotope": "49Ti", "quadrupole_coupling_size_MHz": 7.14, "highest_NQR_line_MHz": 1.49}, "P1": {"Vzz_1e21_V_per_m2": -2.74, "asymmetry": 0.3}, "P2": {"Vzz_1e21_V_per_m2": 2.15, "asymmetry": 0.56}, "P3": {"Vzz_1e21_V_per_m2": 1.62, "asymmetry": 0.69}, "O1": {"Vzz_1e21_V_per_m2": 9.36, "asymmetry": 0.7, "isotope": "17O", "quadrupole_coupling_size_MHz": 5.79, "highest_NQR_line_MHz": 1.61}, "O2": {"Vzz_1e21_V_per_m2": 9.11, "asymmetry": 0.17, "isotope": "17O", "quadrupole_coupling_size_MHz": 5.64, "highest_NQR_line_MHz": 1.68}, "O3": {"Vzz_1e21_V_per_m2": -9.72, "asymmetry": 0.99, "isotope": "17O", "quadrupole_coupling_size_MHz": 6.02, "highest_NQR_line_MHz": 1.59}, "O4": {"Vzz_1e21_V_per_m2": 10.3, "asymmetry": 0.49, "isotope": "17O", "quadrupole_coupling_size_MHz": 6.36, "highest_NQR_line_MHz": 1.83}, "O5": {"Vzz_1e21_V_per_m2": 11.2, "asymmetry": 0.24, "isotope": "17O", "quadrupole_coupling_size_MHz": 6.96, "highest_NQR_line_MHz": 2.06}, "O6": {"Vzz_1e21_V_per_m2": 9.76, "asymmetry": 0.06, "isotope": "17O", "quadrupole_coupling_size_MHz": 6.04, "highest_NQR_line_MHz": 1.81}, "O7": {"Vzz_1e21_V_per_m2": 10.9, "asymmetry": 0.22, "isotope": "17O", "quadrupole_coupling_size_MHz": 6.77, "highest_NQR_line_MHz": 2.01}, "O8": {"Vzz_1e21_V_per_m2": 9.83, "asymmetry": 0.09, "isotope": "17O", "quadrupole_coupling_size_MHz": 6.08, "highest_NQR_line_MHz": 1.82}, "O9": {"Vzz_1e21_V_per_m2": 9.54, "asymmetry": 0.79, "isotope": "17O", "quadrupole_coupling_size_MHz": 5.91, "highest_NQR_line_MHz": 1.62}, "O10": {"Vzz_1e21_V_per_m2": 10.1, "asymmetry": 0.07, "isotope": "17O", "quadrupole_coupling_size_MHz": 6.24, "highest_NQR_line_MHz": 1.87}, "O11": {"Vzz_1e21_V_per_m2": 9.65, "asymmetry": 0.75, "isotope": "17O", "quadrupole_coupling_size_MHz": 5.97, "highest_NQR_line_MHz": 1.65}, "O12": {"Vzz_1e21_V_per_m2": 9.93, "asymmetry": 0.86, "isotope": "17O", "quadrupole_coupling_size_MHz": 6.15, "highest_NQR_line_MHz": 1.66}}}, "structure": {"cell": {"a": 14.432, "b": 8.515, "c": 8.566, "beta": 124.59}, "sites": [["Zn", "4a", 0, 0.246, 0], ["Mn", "4a", 0.1405, 0.2543, 0.8564], ["Ti", "4a", 0.353, 0.2483, 0.6438], ["P", "4a", 0.0976, 0.3998, 0.4505], ["P", "4a", 0.2447, 0.041, 0.2562], ["P", "4a", 0.3948, 0.3976, 0.0425], ["O", "4a", 0.0118, 0.325, 0.2536], ["O", "4a", 0.0811, 0.3507, 0.5998], ["O", "4a", 0.0814, 0.4192, 0.9315], ["O", "4a", 0.1517, 0.1439, 0.1003], ["O", "4a", 0.1947, 0.0631, 0.8332], ["O", "4a", 0.2135, 0.3492, 0.4978], ["O", "4a", 0.2827, 0.3543, 0.0057], ["O", "4a", 0.303, 0.0622, 0.6868], ["O", "4a", 0.3399, 0.146, 0.4148], ["O", "4a", 0.4021, 0.3436, 0.8778], ["O", "4a", 0.4128, 0.4218, 0.5545], ["O", "4a", 0.4846, 0.326, 0.2368]], "relaxed_in": "r²SCAN+U (U = 1.7 eV on Mn and 1.4 eV on Ti)", "starting_structure": "a calculated one from the Materials Project"}, "ground_state": {"method": "r²SCAN+U", "program": "dft", "energy_above_hull_meV_per_atom": 31, "magnetic_order": "ferromagnetic"}, "notes_on_the_results": {"notes": ["By Löwdin's projections, Mn's d orbitals hold 4.93 electrons, and dxy + dx²−y² − (dxz + dyz)/2 − dz² is −0.47, with z along the axis of Vzz. These counts move charge from anions to cations, so they compare only between sites with like neighbours, and to about 0.03 electron. A positive imbalance makes Vzz more positive, but uneven p orbitals, which aren't counted, often outweigh it.", "Where the asymmetry is near 1, Vzz's sign and axis say little.", "The remaining notes are on the crystal's structure and ground state.", "The crystal's relaxation began in space group R3c with 36 atoms in the primitive cell, and didn't keep that symmetry.", "The gap depends on the magnetic order: on the k-points of the final runs in r²SCAN+U, an order with opposed spins at +4.3 meV per Mn has a gap about 0.4 eV wider than the given order's.", "The electrons with a U may settle in several states, and this is the lowest that a search found in this cell."]}, "run_times": {"this_property": ["r²SCAN+U single point with electric field gradients (36 atoms, 128 k-points, spin-polarised): 2.0 min on 16 vCPUs (AMD EPYC).", "r²SCAN+U single point (36 atoms, 128 k-points, spin-polarised): 2.7 min on 16 vCPUs (AMD EPYC).", "Together these used 76 vCPU-minutes."]}}